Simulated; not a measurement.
{"formula": "BaCo2As2", "space_group": "I4/mmm", "property": "altermagnetism and spin splitting", "method": {"name": "r²SCAN", "program": "dft", "known_error": "Its classing of a given order agreed with a second analysis for all 137 antiferromagnets in our tests, so it is as sure as the calculated order and structure."}, "notes": ["In the calculated order, spins are opposed in half of the Co–Co pairs at 2.80 Å and in all at 3.95 Å. The real crystal's pattern can be another.", "The remaining notes are on the crystal's structure and ground state.", "r²SCAN can give a metal moments that are too large, or that the real one lacks, and can choose the wrong order."], "caution": "The crystal's structure or ground state is in some doubt; see the notes after the results.", "structure": {"cell": {"a": 3.954, "c": 12.639}, "sites": [["Ba", "2a", 0, 0, 0], ["Co", "4d", 0, 0.5, 0.25], ["As", "4e", 0, 0, 0.3467]], "relaxed_in": "r²SCAN", "starting_structure": "a calculated one from the Materials Project"}, "values": {"is_altermagnet": false, "largest_spin_moment_within_a_sphere_μB": 1.12}, "ground_state": {"method": "r²SCAN", "program": "dft", "energy_above_hull_meV_per_atom": 0, "magnetic_order": "antiferromagnetic"}, "notes_on_the_results": {"notes": ["It isn't an altermagnet, since a translation takes one spin's atoms to the other's, which makes the two spins' bands the same at every k-point. None of the orders that were searched is one.", "The remaining notes are on the crystal's structure and ground state.", "In its magnetic order, a distortion strains the crystal by up to 1.5%, which is averaged out in the structure that is given."]}}